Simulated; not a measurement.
{"formula": "Tm", "space_group": "P6_3/mmc", "property": "the elastic constants, and the bulk, shear and Young's moduli", "method": {"name": "small strains, starting from the crystal as relaxed in revPBE+D3", "program": "our DFT code", "run_in": "revPBE+D3", "as_run": ["Our DFT code strained the relaxed crystal, in revPBE+D3."], "in_general": "The cell is strained slightly along each independent direction, its atoms are relaxed, and the elastic constants are read from the stresses, in the ground state's own method and magnetic order. The moduli are Hill's means for a dense polycrystal at 0 K. They say how a perfect crystal gives at first, and nothing of when it yields or breaks. Our DFT code, VASP or ABINIT gives the forces and stresses, and our own scripts fit the constants to them. Outside our DFT code they also relax the atoms, and they correct VASP's stress for its cutoff.", "caveats": ["Our PAW files hold the 4f electrons of Tm in the core, as those of a trivalent ion, so its 4f moments and levels are left out unless a method treats that shell by name."]}, "notes": ["Our DFT code strained the relaxed crystal, in revPBE+D3."], "structure": {"cell": {"a": 3.513, "c": 5.456}, "sites": [["Tm", "2c", "1/3", "2/3", 0.25]], "relaxed_in": "revPBE+D3", "starting_structure": "a measured one from the Crystallography Open Database"}, "values": {"bulk_modulus_in_GPa": 47, "shear_modulus_in_GPa": 33, "Young's_modulus_in_GPa": 81}, "notes_on_the_results": {"notes": ["Elastic constants in GPa (atoms relaxed under strains of about 2%, x along a and y in the plane of a and b): C₁₁ = 92.1, C₁₂ = 27.3, C₁₃ = 21.7, C₃₃ = 97.0, C₄₄ = 32.2.", "A polycrystal, by Hill's mean: bulk modulus 47.0 GPa, shear modulus 33.3 GPa, Young's modulus 80.9 GPa, Poisson's ratio 0.21."]}, "run_times": {"this_calculation": ["Our DFT code, revPBE+D3 relaxation in a fixed cell for the elastic constants, 2 runs (2 atoms, 7,935 k-points, 1 step): 4 s each on 4 vCPUs (AMD EPYC).", "Our DFT code, revPBE+D3 relaxation in a fixed cell for the elastic constants, 2 runs (2 atoms, 7,935 k-points, 3 steps): 12 to 23 s each on 16 vCPUs.", "Together these used 9.9 vCPU-minutes."]}}